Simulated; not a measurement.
{"formula": "PbPtH2F8", "space_group": "C2/m", "property": "effective masses", "method": {"name": "r²SCAN+rVV10 without spin–orbit coupling or phonons, as the bare bands' conductivity masses, averaged over each edge's carriers at 300 K", "program": "The DFT code and BoltzTraP2 26.3.1", "known_error": "We have no test on the edges of a gap that may lie between d levels, whose masses depend strongly on the functional."}, "notes": ["A carrier's mass is the harmonic mean over directions.", "The distance to the next band is the least at one k-point, among the states within 0.1 eV of the edge.", "Spin–orbit coupling on its heavy atoms can change the masses markedly.", "Values are capped at 50 mₑ. A heavier mass is only rough, and the interpolation's noise can make it far too light.", "Coordinates of k are in the reciprocal axes of the conventional cell.", "The remaining notes are on the crystal's structure and ground state.", "In our tests on compounds of Rh, Ir, Pd, Pt or Au with oxygen or a halogen, the gap in r²SCAN+rVV10 was typically 30 to 50% narrower than HSE06's, which may itself be too wide.", "With spin–orbit coupling a gap in r²SCAN+rVV10 is usually too narrow, so it needn't be nearer the real one than the gap without."], "structure": {"cell": {"a": 8.287, "b": 5.271, "c": 7.111, "beta": 101.71}, "sites": [["Pb", "2a", 0, 0, 0], ["Pt", "2c", 0, 0, 0.5], ["H", "4i", 0.2899, 0, 0.7688], ["F", "4i", 0.2389, 0, 0.5684], ["F", "4i", 0.3098, 0, 0.9128], ["F", "8j", -0.0098, 0.2443, 0.2935]], "relaxed_in": "r²SCAN+rVV10", "starting_structure": "a calculated one from the Alexandria database"}, "values": {"electron_mass_mₑ": 1.9, "electron_masses_by_direction_mₑ": {"along c": 1.1, "along b": 1.5, "normal to the bc plane": 12}, "electron_density_of_states_mass_mₑ": 3.5, "effective_density_of_conduction_states_at_300_K_per_cm3": 1.7e+20, "conduction_bottom_at": "zone-boundary point k = (0.5, 0.5, −0.5)", "distance_to_the_next_conduction_band_eV": 0.47, "hole_mass_mₑ": 1.6, "hole_masses_by_direction_mₑ": {"along c": 0.67, "along b": 2.4, "normal to the bc plane": "over 50"}, "hole_density_of_states_mass_mₑ": 5.4, "effective_density_of_valence_states_at_300_K_per_cm3": 3.1e+20, "valence_top_at": "zone-boundary point k = (0.5, 0.5, 0)", "distance_to_the_next_valence_band_eV": 0.25}, "ground_state": {"method": "r²SCAN+rVV10", "program": "dft", "energy_above_hull_meV_per_atom": 77, "magnetic_order": "none"}, "notes_on_the_results": {"notes": ["Holes, whose edge lies at the zone-boundary point k = (0.5, 0.5, 0): 0.67 mₑ along c, 2.39 along b and 460 normal to the bc plane, with a harmonic mean of 1.56. Their density-of-states mass, with all bands and valleys, is 5.40 mₑ. At the edge's own wavevector, the next band lies 0.46 eV lower. Among the states within 0.1 eV of the edge, that vertical distance falls to about 0.25 eV."]}, "run_times": {"this_property": ["r²SCAN+rVV10 single point with band energies, 5 runs (12 atoms, 75 k-points): from 6 s (bands at 113 k-points) to 12 s (bands at 263 k-points) on 16 vCPUs (Intel Xeon), summing to 48 s.", "BoltzTraP2, band interpolation and Boltzmann transport (12 atoms, 4 bands, 629 irreducible k-points): 8 s on 4 vCPUs (AMD EPYC).", "Together these used 13 vCPU-minutes."]}}